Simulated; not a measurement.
{"formula": "CaAgScTe3", "space_group": "P2_1/m", "property": "orbital make-up of the electronic states", "method": {"name": "r²SCAN+rVV10, with Löwdin's projections of the states", "program": "our DFT code", "known_error": "In our tests on 61 crystals, our DFT code and VASP agreed within 0.05 eV on a centre and 1 point on a share nine times in ten, but another choice of orbitals often changes a share by 10 to 60% of itself, and typically moves a centre by 0.1 eV, or by 0.3 for an early metal's d and 0.7 for a metal's p."}, "notes": ["Our DFT code projects the states on free atoms' orbitals, made orthogonal by Löwdin's method, and our own script averages over energy, so counts and shares are approximate.", "A shell's centre is the mean energy of the middle 80% of its filled states, over all its element's atoms, and its marks are the means around their 10% and 90% points. Its count includes its share of the bonds, so a formally empty shell has one too.", "Energies are from the valence-band top, and states are counted down to −12 eV, or −17 for Sc 3d, Te 5s and Te 5p. A shell may have gaps between its marks, so its centre is a mean and needn't be a level. Weight in a distant band can pull a mark far out, and the centre too.", "The shares of the highest filled and the lowest empty state are means over any states that are degenerate with them. Those within 0.3 eV can differ, since a flatter band nearby can outweigh that state.", "The rest of the states lies in shells that aren't named, such as most elements' outer s, or in no orbital, as between the atoms. Most metals' empty p shells aren't projected on, so their neighbours' counts and shares take in part of that weight.", "The empty d shell of Ca is projected on for the shares, and not for the counts.", "The d shells of Ca and Sc are wide enough to take in part of the neighbours' states, so their weight in the filled states can be too high.", "These states are calculated without spin–orbit coupling, which would split Te 5p.", "The remaining notes are on the crystal's structure and ground state.", "r²SCAN+rVV10 puts Cu's and Ag's filled d levels too high, so such a compound's gap is typically 0.6 to 1.1 eV too narrow, and can close.", "With spin–orbit coupling a gap in r²SCAN+rVV10 is usually too narrow, so it needn't be nearer the real one than the gap without."], "values": {"filled_shells": {"Ag 4d": {"electrons_per_atom": 9.9, "centre_eV": -4.73, "lower_mark_eV": -5.5, "upper_mark_eV": -3.0}, "Sc 3d": {"electrons_per_atom": 1.7, "centre_eV": -2.5, "lower_mark_eV": null, "upper_mark_eV": -1.2}, "Te 5s": {"electrons_per_atom": 1.8, "centre_eV": -11.15, "lower_mark_eV": -11.7, "upper_mark_eV": -9.1}, "Te 5p": {"electrons_per_atom": 4.9, "centre_eV": -2.62, "lower_mark_eV": -4.7, "upper_mark_eV": -1.0}}, "shares_within_0.3_eV_of_the_valence_band_top_percent": {"Te 5p": 80, "Ag 4d": 9, "Sc 3d": 5, "Ca 3d": 4, "the rest": 2}, "shares_within_0.3_eV_of_the_conduction_band_bottom_percent": {"Sc 3d": 70, "Ca 3d": 15, "Te 5p": 6, "Ag 4d": 1, "the rest": 8}, "shares_of_the_highest_filled_state_percent": {"Te 5p": 82, "Ag 4d": 10, "Sc 3d": 4, "Ca 3d": 2, "the rest": 1}, "shares_of_the_lowest_empty_state_percent": {"Sc 3d": 67, "Ca 3d": 19, "Te 5p": 3, "Ag 4d": 1, "the rest": 10}}, "structure": {"cell": {"a": 8.201, "b": 4.201, "c": 9.943, "beta": 104.17}, "sites": [["Ag", "2e", 0.0835, 0.25, 0.0858], ["Ca", "2e", 0.2147, 0.25, 0.7736], ["Sc", "2e", 0.6809, 0.25, 0.6704], ["Te", "2e", 0.081, 0.25, 0.3622], ["Te", "2e", 0.576, 0.25, 0.3599], ["Te", "2e", 0.7107, 0.25, 0.9712]], "relaxed_in": "r²SCAN+rVV10", "starting_structure": "a calculated one from the Alexandria database"}, "ground_state": {"method": "r²SCAN+rVV10", "program": "our DFT code", "energy_above_hull_meV_per_atom": 15, "magnetic_order": "none"}, "notes_on_the_results": {"notes": ["Part of Sc 3d lies far down, among the s bands, which pull its lower mark down to −7.1 eV, so that isn't given as a value."]}, "run_times": {"this_property": ["Our DFT code, r²SCAN+rVV10 single point with density of states, 2 runs (12 atoms, 84 k-points, 546-point k-mesh for the density of states): 35 to 36 s each on 16 vCPUs (AMD EPYC).", "Of these, the runs added for the analysis of the shells (methods run: r²SCAN+rVV10) used 9.6 vCPU-minutes.", "Of these, the runs added for the analysis of the band edges (methods run: r²SCAN+rVV10) used 9.3 vCPU-minutes.", "A calculation may also rest on runs that weren't added for it."]}}